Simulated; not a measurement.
{"formula": "YbCu4Cd", "space_group": "F-43m", "property": "surface energy and work function", "of": {"face": "(1 1 1)", "terminations": ["half a plane of Cd, with Cu at 0.50 Å beneath it as cut", "half a plane of Cd, with 3 Cu at 1.54 Å beneath it as cut"]}, "method": {"name": "r²SCAN on a slab", "program": "dft", "known_error": "In our r²SCAN tests, work functions were 0.2 eV too low on average and up to 0.7 (37 faces of 16 crystals), and five elements' mean surface energies within 21% of measurement; compounds' are untested."}, "notes": ["The surface stress is rough: in our test on one face of a metal, it went from 0.8 to 1.9 N/m with the mesh and the thickness.", "The cut leaves half of one plane on each side, and a face that ends in a whole plane can have very different values.", "The cut breaks 27.3 Cu–Cd (2.95 Å), 13.6 Cu–Cu (2.51 Å), 13.6 Yb–Cu (2.96 Å) and 9.1 Yb–Cd (3.09 Å) bonds per nm², for the two new faces together.", "The slab's two sides differ, so its energy and stress are their means, and any pair of numbers is in the order of the terminations.", "The slab is bare and stoichiometric. A learned potential (PET-OMat) chose its cut and starting positions, from which r²SCAN relaxed it, with its middle held. A reconstruction may have been missed, and no other thickness was tried.", "The values leave out spin–orbit coupling.", "The remaining notes are on the crystal's structure and ground state.", "r²SCAN binds trivalent Yb too weakly, by about 0.6 eV for each Yb atom beyond its usual error, and divalent YbCl₂ by 0.4, in our tests against measurement. It also puts Yb's filled 4f levels too high, which narrows the gap of a compound of divalent Yb or closes it."], "caution": "The crystal's structure or ground state is in some doubt; see the notes after the results.", "structure": {"cell": {"a": 7.13}, "sites": [["Yb", "4a", 0, 0, 0], ["Cu", "16e", 0.6242, 0.6242, 0.6242], ["Cd", "4c", 0.25, 0.25, 0.25]], "relaxed_in": "r²SCAN", "starting_structure": "a measured one from the Crystallography Open Database", "slab": {"atoms": 48, "thickness_A": 16.5, "surface_cell": {"a": 5.04, "b": 8.73, "gamma": 90.0}}}, "values": {"mean_surface_energy_J_per_m2": 1.38, "work_function_eV": [3.87, 3.9], "mean_tensile_surface_stress_averaged_over_directions_N_per_m": 0.8, "outer_atoms_move_out_from_slab_middle_A": [{"Cd": -0.11}, {"Cd": -0.22}]}, "ground_state": {"method": "r²SCAN", "program": "dft", "energy_above_hull_meV_per_atom": 0, "magnetic_order": "none"}, "notes_on_the_results": {"notes": ["Another cut of this face gives 1.42 J/m², as the mean of its two sides.", "The remaining notes are on the crystal's structure and ground state.", "Spin–orbit coupling takes the ground state's density of states at the Fermi level from 0.72 to 0.89 per eV per atom. So large a change may come from a sharp peak, and is then unreliable."]}, "run_times": {"this_property": ["The learned potential PET-OMat, first guess at the structure, which DFT may not use (6 atoms): 8 s on 4 vCPUs (AMD EPYC).", "The learned potential PET-OMat, screening and relaxations of candidate slabs, 3 runs (at most 112 atoms): from 40 s (1 face) to 2.2 min (7 faces) on 16 vCPUs (Intel Xeon), summing to 3.5 min.", "r²SCAN relaxation in a fixed cell, 6 runs (cell with vacuum): from 47 s (24 atoms, 64 k-points, 5 steps) to 5.0 min (48 atoms, 40 k-points, 5 steps) on 16 vCPUs (Intel Xeon), summing to 12 min.", "r²SCAN single point, 8 runs: from 27 s (24 atoms, 121 k-points, cell with vacuum) to 7.4 min (48 atoms, 77 k-points, cell with vacuum) on 16 vCPUs (Intel Xeon), summing to 19 min.", "r²SCAN single point, 3 runs (6 atoms): from 2.3 min (1,936 k-points) to 3.5 min (2,288 k-points) on 4 vCPUs (Intel Xeon), summing to 8.5 min.", "Together these used 9.9 vCPU-hours.", "These runs were for 6 cuts of its faces together."]}}